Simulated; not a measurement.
{"film": "amorphous In–Ga oxide (In:Ga = 1:5)", "defect": "one H in an oxygen vacancy", "method": "Plane-wave PAW DFT in VASP 6.6.1, with the potentials In_d, Ga_d_GW, Zn, O and H, at 450 eV, in a periodic amorphous cell of about 72 metal atoms, made self-consistent at the one k-point (¼, ¼, ¼). Each run begins with a rough one in PBEsol, which in a charged cell gives a BRMIX warning, as it starts from neutral atoms. Every run is a single point at a structure that r²SCAN relaxed in our DFT code, in a cell that a learned potential had quenched. A defect's structure is a minimum from a search about one site. It needn't be the lowest there, nor its charge the stable one. The cell has one defect for about 100 O, and a uniform background cancels any charge. Its O are matched to the perfect film's by the least movement, which also names any vacant site, and a distance from the defect is from the nearest of that site and its H. r²SCAN and LAK are meta-GGAs, and HSE06 is a screened hybrid. A shift is a core electron's binding energy, as XPS sees it, less its element's mean in the perfect cell. An initial-state shift has no hole, and is that of the depth of r²SCAN's 1s level, for the metals too. A shift with the hole comes from the cost in total energy of taking an electron from one atom's O 1s, In 3d, Ga 2p or Zn 2p shell and out of the cell, while the valence electrons relax, without spin, and the atoms and the other core electrons are held. That cost less the 1s level's depth is set against its mean over eight O, or two atoms of that metal, drawn at random from the perfect cell, and the difference is added to the initial-state shift. A defect's cell is aligned with the perfect one on the levels of the half of the atoms that lie furthest from the defect. The atoms described are any hydroxyl's O, the nearest metal to any H on metal and, where electrons are trapped, the nearby metal or pair of metals whose spheres gain most s electrons in r²SCAN. Beside an H, those must also match the metals that hold the electrons in our DFT code. If that leaves no O or no metal, the most changed one is added, which is that within 4 Å whose 1s level the defect moves most, up or down. In, Ga and Zn count as bonded to O within 2.65, 2.35 and 2.5 Å, and to H within 2.45, 2.2 and 2.25, and H to O within 1.3.", "film's_making": "The film is modelled by 8 cubic, periodic and stoichiometric cells of 180 atoms, with no surface and no hydrogen of their own. A learned potential cooled each from a melt, at 10 K/ps from 1,900 to 700 K, at no pressure. r²SCAN relaxed the cells to zero pressure, though a cube keeps a shear stress of about 1 GPa, and aged them: it put a vacancy (neutral, and +2) or a proton at each O, or a hydride beside each metal atom, relaxed, undid that and relaxed again, and kept any form that was over 0.04 eV lower with no O–O or metal–metal bond. A wider search can still find lower ones. A sputtered or ALD film isn't made so, and its structure may differ.", "known_errors": "An initial-state shift can have the wrong sign beside a defect: in our first 450 or so defects, r²SCAN's hole added 0.4 to 1.0 eV at a hydroxyl, and took 0.3 to 1.0 eV from a metal with trapped electrons, 0.2 ± 0.1 from a hydride's metal and 0.1 ± 0.2 from an O beside a vacancy. Beside a charged defect that was alone, with no free carriers, the shifts would be roughly 0.2 eV higher for each positive charge and lower for each negative one, which can be 100% of them, and that isn't added. The few drawn atoms leave the zero of the shifts with a hole unsure by about 0.04 eV, or 8% of a shift of 0.5 eV. In five defects' cells, a cutoff of 600 eV or four k-points moved r²SCAN's shifts by at most 0.01 eV, or 2% of their mean size. Between gases, such shifts were within about 5% of those of PySCF with all electrons, though each metal had only two or three gases. No larger cell was tried, and no second code has repeated a film.", "lab_check": "Against hydroxyls' measured O 1s shifts in eight crystalline hydroxides and oxyhydroxides, r²SCAN's were 14% (0.16 eV) off on average, mostly too small, which passes our bar of 25%. LAK's and HSE06's were 12% off. In amorphous InGaZnO₄, ZnGa₂O₄ and ZnAl₂O₄, seven separations of O 1s from a metal's line, less the same in that metal's own oxide, were 92% (0.23 eV) off in r²SCAN, which misses that bar, though the sources themselves scatter by 0.1 to 0.3 eV. The shifts of metal–metal bonds in GaSe and InSe had the right sign and were 33% too small, but are too few for a test. No shift at a vacancy or a hydride was checked.", "series": "XPS shifts: single H atoms in oxygen vacancies in amorphous In–Ga oxide (In:Ga = 1:5)", "cell": {"name": "cell 6, site 101, from a later search", "atoms_with_no_defect": "In12 Ga60 O108", "side_Å": 13.13, "film's_density_g/cm³": 5.5}, "charge": "−1", "hydrogen_is": "H on metal", "metals_about_the_vacant_site_in_the_perfect_film": "InGa2", "atoms_within_4_Å_of_the_defect_or_described_below,_by_their_numbers_in_this_cell,_xyz_in_Å": "the vacant site: 0.37 -0.13 -0.79; H 179: 0.00 0.00 0.00; Ga 34: 0.77 0.43 1.23; Ga 24: 0.68 -1.78 -1.49; In 9: 0.76 0.47 -2.75; O 75: -2.25 1.29 -0.46; O 132: 0.89 -2.57 0.19; O 121: 0.01 1.65 2.30; O 136: 2.43 1.38 0.64; O 86: 1.54 -0.89 2.28; O 142: -0.93 -2.64 -1.78; O 130: -1.50 -1.69 2.01; O 91: 1.27 2.75 -1.91; O 145: -0.84 1.81 -3.10; O 108: 2.18 -2.27 -2.46; Ga 22: -0.51 -3.04 1.23; Ga 71: -2.38 1.18 -2.34; Ga 58: 2.10 2.94 -0.27; Ga 41: -2.61 -1.89 -1.78; O 144: -2.42 -0.57 -3.07; O 162: 0.24 -1.08 -4.35; O 73: -3.46 -1.24 -0.35; O 128: 3.67 -1.71 0.25; Ga 67: -3.76 0.54 0.47; Ga 37: 0.01 3.40 2.07; O 87: 2.44 0.71 -4.10", "about_this_form": ["A wider search in r²SCAN has since found a lower form at this site and charge.", "Its H is bonded as at charge +1, and metals nearby trap the two further electrons. Except in Ga-rich films with no In, such forms nearly always lie over their site's form at +1 in HSE06, even with the Fermi level at the conduction edge."], "atoms": [{"line": "O 1s of atom 108", "is": "the most changed O within 4 Å", "neighbours_(and_how_many_O_each_metal_has)": "Ga at 1.80 Å (4 O), Ga at 1.84 Å (3 O)", "from_the_defect_Å": 3.26, "in_the_perfect_film": "Ga at 1.83 Å (4 O), Ga at 1.84 Å (4 O), In at 2.43 Å (6 O)", "moved_from_there_Å": 0.76, "initial-state_shift_in_r²SCAN_eV": -1.07, "of_which_the_change_from_the_perfect_film_eV": -0.68, "shift_with_the_hole_eV": {"r²SCAN": -1.38, "LAK": -1.42, "HSE06": -1.45}}, {"line": "Ga 2p of atom 34", "is": "the nearest metal to an H on metal", "neighbours": "O at 1.79, 1.85 and 2.00 Å; H at 1.52 Å; nearest metal Ga at 3.18 Å", "from_the_defect_Å": 1.52, "in_the_perfect_film": "O at 1.78, 1.85, 1.87 and 1.95 Å; nearest metal Ga at 3.17 Å", "moved_from_there_Å": 0.37, "initial-state_shift_in_r²SCAN_eV": -0.78, "of_which_the_change_from_the_perfect_film_eV": -0.34, "shift_with_the_hole_eV": {"r²SCAN": -0.98, "LAK": -1.0, "HSE06": -1.06}}, {"line": "In 3d of atom 9", "is": "a metal with a share of the trapped electrons", "neighbours": "O at 2.12, 2.17, 2.29 and 2.48 Å; nearest metal Ga at 2.58 Å", "from_the_defect_Å": 2.09, "in_the_perfect_film": "O at 2.11, 2.12, 2.18, 2.22, 2.23 and 2.43 Å; nearest metal Ga at 2.94 Å", "moved_from_there_Å": 0.2, "s_electrons_gained_in_r²SCAN": 0.23, "initial-state_shift_in_r²SCAN_eV": -0.37, "of_which_the_change_from_the_perfect_film_eV": -0.24, "shift_with_the_hole_eV": {"r²SCAN": -0.94, "LAK": -0.97, "HSE06": -1.0}}, {"line": "Ga 2p of atom 24", "is": "a metal with a share of the trapped electrons", "neighbours": "O at 1.84, 1.86 and 1.87 Å; nearest metal In at 2.58 Å", "from_the_defect_Å": 1.82, "in_the_perfect_film": "O at 1.81, 1.81, 1.84 and 1.86 Å; nearest metal In at 2.94 Å", "moved_from_there_Å": 0.31, "s_electrons_gained_in_r²SCAN": 0.05, "initial-state_shift_in_r²SCAN_eV": -0.59, "of_which_the_change_from_the_perfect_film_eV": -0.1, "shift_with_the_hole_eV": {"r²SCAN": -1.19, "LAK": -1.26, "HSE06": -1.27}}], "other_atoms_within_4_Å": {"columns": "the atom (and its neighbours), its distance from the defect in Å, its initial-state shift in r²SCAN, and the change in that from the perfect film, in eV", "rows": ["O 75 (Ga3) 2.63 -0.46 0.21", "O 132 (InGa2) 2.68 -0.64 -0.29", "O 121 (Ga2) 2.83 -1.31 -0.01", "O 136 (Ga3) 2.87 0.35 0.07", "O 86 (In2Ga) 2.89 -0.47 -0.17", "O 142 (Ga3) 3.00 -0.68 -0.23", "O 130 (InGa2) 3.03 -0.03 -0.10", "O 91 (In2Ga2, was InGa2) 3.22 0.25 0.57", "O 145 (InGa2) 3.25 -0.56 0.19", "Ga 22 (4 O) 3.32 -0.23 -0.11", "Ga 71 (4 O) 3.41 -0.54 0.19", "Ga 58 (4 O) 3.56 0.28 0.32", "Ga 41 (4 O) 3.60 -0.27 -0.05", "O 144 (Ga3) 3.63 0.34 0.07", "O 162 (In2Ga) 3.68 -0.68 -0.24", "O 73 (InGa2) 3.69 -0.49 -0.03", "O 128 (InGa2) 3.80 -0.01 -0.09", "Ga 67 (5 O) 3.82 -0.47 0.01", "Ga 37 (4 O) 3.98 -0.48 0.02", "O 87 (InGa2) 3.99 0.20 -0.10"]}, "initial-state_shifts_in_r²SCAN_of_the_cell's_107_O": {"mean_change_from_the_perfect_film_of_the_15_within_4_Å_eV": -0.06, "greatest_eV": {"here": 0.79, "at_the_same_sites_in_the_perfect_film": 0.89}, "number_over_+0.8_eV": {"here": 0, "at_the_same_sites_in_the_perfect_film": 1}}, "rough_addition_to_the_shifts_beside_the_defect_if_it_were_alone,_with_no_background_or_free_carriers,_as_a_point_charge_in_the_film's_calculated_static_permittivity_eV": -0.22, "mean_seconds_for_one_hole_on_16_vCPUs,_with_the_last_two_starting_from_r²SCAN's_orbitals": {"the start in PBEsol": 310, "r²SCAN": 456, "LAK": 560, "HSE06": 3185}, "run_times": ["r²SCAN ground state, with core levels and field gradients, in VASP, 2 runs (180 atoms): 748 to 768 s each on 16 vCPUs (Intel Xeon).", "single points with a core hole in r²SCAN, then LAK, then HSE06, in VASP, 4 runs (180 atoms): 3,815 to 4,853 s each on 16 vCPUs (AMD EPYC).", "LAK ground state, with core levels and field gradients, in VASP (180 atoms): 941 s on 16 vCPUs (AMD EPYC).", "HSE06 ground state, with core levels and field gradients, in VASP (180 atoms): 2,886 s on 16 vCPUs (Intel Xeon)."]}